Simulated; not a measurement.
{"material": "amorphous Sb₅₀Ge₁₇Se₃₃", "family": "infrared chalcogenide glasses", "design": {"base": "Sb", "second": "Ge", "second_percent": 17, "third": "Se", "third_percent": 33, "fourth": null, "fourth_percent": 0}, "nominal_atomic_percent": {"Ge": 17.0, "Sb": 50.0, "Se": 33.0}, "method": "One cell of this glass, which learned potentials quenched from the melt and DFT then relaxed. One cell's values scatter about the glass's. The melts were cooled under a load, which was chosen to bring six trial glasses near their measured densities. So fast a quench leaves more disorder than a real glass has, and the composition may really crystallise or unmix. VASP then calculated the cells in r²SCAN+rVV10 at one k-point, without spin. A learned potential proposes how the ions follow a strain or a field, and directions in which it slides are pinned. That can leave one cell's modulus a fifth too high. The moduli are Voigt's averages, an upper bound. Neighbours are counted within 0.4 Å of the sum of their covalent radii but not across four-membered rings, and their means are over the atoms. The mean bond length averages each kind of bond's median. The formation energy is from the elements' crystals and molecules, with no correction. The electrons' responses are plain r²SCAN's. The spectrum is of independent electrons on a finer mesh, with the empty bands raised by HSE06's shift. Tauc's line is fitted where α is 100,000 to 400,000 per cm. The index is at 1550 nm, from that spectrum alone. The index leaves out the defects' absorption, below the Tauc gap or under 0.25 eV in r²SCAN. A nearly gapless cell's index can be a fifth from the others'.", "check_against_measurements": {"summary": "Against measurements on chalcogenide films and glasses, this method's mean error, and its root-mean-square error in a change, were: density 3% low and 4% (32 cases, and 1 with no value); Young's modulus 14% low and 20% (32 cases); index 7% high and 11% (18 cases); dielectric constant κ 4% high and 24% (8 cases, and 2 with no value); Tauc gap 22% low and 29% (27 cases). Over amorphous materials of all sorts, they were 1% high and 2% for 50 bond lengths, and 1% high and 13% for 53 coordination numbers. Between like materials the Tauc gap did no better than predicting no change. There were too few cases to judge dielectric constant κ. No formation energy or thermal conductivity was compared.", "properties": {"density": {"bar": "met", "least_change_taken_as_resolved": "10%"}, "Young's modulus": {"bar": "missed, with an error in a change of 20%, against a bar of 13% and 44% for predicting no change", "least_change_taken_as_resolved": "22%"}, "refractive index": {"bar": "missed, with an error in a change of 11%, against a bar of 3.5% and 22% for predicting no change", "least_change_taken_as_resolved": "13%"}, "mean bond length": {"bar": "missed, with an error in a change of 2.7% among films, against a bar of 2% and 22% for predicting no change", "least_change_taken_as_resolved": "4%"}, "mean coordination number": {"bar": "missed, with an error in a change of 13% (15% among films), against a bar of 10% and 69% for predicting no change", "least_change_taken_as_resolved": "17%"}}, "failed": {"Tauc gap, between like materials": "an error in a change of 29%, against a bar of 9% and 24% for predicting no change"}}, "atoms_in_the_cell": {"Ge": 17, "Sb": 50, "Se": 33}, "density_g_per_cm3": 5.489, "youngs_modulus_gpa": 26.781, "mean_coordination": 2.84, "mean_bond_length_angstrom": 2.678, "formation_energy_ev_per_atom": -0.025, "refractive_index": 4.771, "tauc_gap_ev": 0.361, "bulk_modulus_gpa": 19.811, "shear_modulus_gpa": 10.505, "hse06_gap_between_levels_at_gamma_ev": 0.558, "failures": ["It gave no response to a field. Its gap in r²SCAN is under 0.25 eV, which is too narrow for a finite field."], "structure_from_the_learned_potential": {"cubic_cell_side_angstrom": 14.373, "positions_angstrom": {"Ge": [[9.649, 8.588, 10.566], [3.347, 9.05, 12.747], [4.939, 2.009, 10.991], [5.106, 5.513, 1.194], [0.662, 7.607, 10.901], [1.896, 12.449, 4.815], [8.216, 2.542, 11.733], [9.947, 0.175, 1.555], [10.032, 12.425, 4.281], [5.656, 6.219, 5.264], [13.843, 7.702, 4.797], [10.647, 3.401, 2.968], [13.685, 1.783, 2.376], [8.862, 9.169, 13.713], [11.823, 4.38, 4.888], [6.778, 8.249, 8.235], [5.161, 1.535, 0.283]], "Sb": [[7.501, 0.685, 13.582], [1.225, 13.914, 10.308], [3.671, 12.835, 12.629], [3.273, 6.003, 6.593], [12.003, 6.732, 1.222], [13.867, 11.718, 11.236], [8.681, 0.88, 9.667], [0.497, 9.224, 8.738], [14.372, 11.702, 2.985], [1.328, 7.327, 2.903], [4.452, 6.663, 12.122], [6.109, 12.595, 5.874], [8.305, 10.923, 10.806], [0.664, 1.375, 6.269], [14.311, 3.491, 4.426], [0.352, 0.658, 13.125], [14.322, 6.76, 7.252], [4.235, 13.926, 1.849], [13.182, 0.928, 9.55], [12.336, 13.778, 3.32], [10.248, 9.844, 4.929], [10.808, 14.209, 12.678], [13.023, 12.014, 7.381], [7.861, 4.291, 7.37], [3.585, 10.104, 0.84], [14.079, 3.64, 8.561], [11.414, 4.49, 9.206], [2.948, 2.248, 9.23], [3.939, 1.759, 5.368], [11.442, 12.857, 10.184], [13.082, 10.25, 5.068], [11.414, 6.891, 4.088], [4.146, 11.149, 4.162], [9.075, 13.619, 6.403], [3.257, 9.96, 8.068], [10.494, 3.1, 6.865], [4.289, 14.3, 7.59], [8.126, 3.959, 0.31], [1.901, 12.701, 7.546], [5.698, 12.016, 0.224], [11.46, 6.954, 7.669], [10.188, 11.264, 7.614], [12.487, 2.155, 12.085], [0.578, 4.078, 11.267], [13.088, 12.795, 13.858], [12.328, 0.159, 6.136], [6.094, 0.344, 3.936], [6.355, 14.056, 11.086], [10.867, 10.635, 1.563], [2.489, 4.897, 3.972]], "Se": [[9.787, 4.086, 12.635], [0.986, 8.718, 12.93], [6.384, 3.909, 11.062], [6.821, 9.54, 12.542], [13.272, 6.105, 11.522], [4.695, 7.509, 8.962], [8.95, 8.839, 1.669], [14.306, 5.633, 1.524], [8.549, 12.655, 2.396], [12.99, 9.118, 1.126], [9.214, 5.171, 2.287], [11.763, 8.773, 9.509], [5.403, 3.271, 1.99], [11.982, 2.895, 1.051], [8.313, 6.94, 9.51], [10.159, 11.17, 13.416], [3.154, 5.91, 14.321], [6.887, 10.596, 8.627], [9.25, 1.571, 3.466], [1.89, 11.956, 0.045], [2.963, 9.212, 5.529], [6.92, 6.224, 14.198], [1.164, 1.889, 0.886], [10.116, 7.505, 12.636], [3.605, 2.212, 12.991], [5.02, 7.029, 3.06], [1.917, 0.394, 4.087], [6.886, 4.191, 4.975], [4.37, 3.885, 7.726], [7.037, 1.869, 7.904], [3.804, 10.752, 11.089], [7.143, 8.04, 5.884], [2.43, 5.962, 10.462]]}}, "structure_relaxed_by_dft": {"cubic_cell_side_angstrom": 14.429, "positions_angstrom": {"Ge": [[9.713, 8.718, 10.678], [3.35, 9.1, 12.789], [4.891, 2.103, 10.98], [5.235, 5.502, 1.202], [0.685, 7.569, 10.994], [1.916, 12.467, 4.779], [8.208, 2.621, 11.7], [9.734, 0.313, 1.593], [10.039, 12.59, 4.28], [5.692, 6.267, 5.228], [13.92, 7.707, 4.895], [10.705, 3.382, 3.08], [13.762, 1.762, 2.344], [8.805, 9.125, 13.823], [11.899, 4.386, 5.001], [6.92, 8.368, 8.241], [5.207, 1.578, 0.255]], "Sb": [[7.539, 0.747, 13.548], [0.885, 14.057, 10.102], [3.65, 12.865, 12.65], [3.303, 5.951, 6.565], [11.975, 6.864, 1.392], [13.765, 11.79, 11.319], [8.659, 0.866, 9.678], [0.655, 9.281, 8.844], [0.003, 11.722, 2.969], [1.304, 7.302, 2.934], [4.485, 6.706, 12.234], [6.038, 12.453, 5.847], [8.277, 11.012, 11.008], [0.705, 1.27, 6.31], [14.369, 3.41, 4.456], [0.571, 0.45, 13.277], [0.039, 6.878, 7.373], [4.238, 14.03, 1.823], [12.904, 1.114, 9.506], [12.37, 13.817, 3.156], [10.33, 9.963, 4.816], [10.852, 14.413, 12.637], [13.101, 12.124, 7.389], [7.84, 4.355, 7.41], [3.595, 10.149, 0.849], [14.089, 3.665, 8.484], [11.537, 4.669, 9.364], [2.858, 2.242, 9.238], [4.037, 1.641, 5.406], [11.294, 12.842, 10.232], [13.159, 10.294, 5.086], [11.438, 6.917, 4.294], [4.083, 11.052, 4.108], [9.11, 13.651, 6.499], [3.39, 9.904, 8.006], [10.516, 3.239, 7.035], [4.368, 14.167, 7.592], [8.302, 3.845, 0.331], [1.813, 12.694, 7.53], [5.686, 12.074, 0.197], [11.611, 7.118, 7.845], [10.247, 11.256, 7.518], [12.838, 2.085, 12.231], [0.811, 3.884, 11.054], [12.978, 12.924, 13.922], [12.406, 0.148, 6.006], [6.164, 0.198, 3.929], [6.282, 14.195, 11.061], [10.759, 10.688, 1.642], [2.436, 4.844, 3.993]], "Se": [[9.842, 4.084, 12.617], [1.004, 8.756, 12.999], [6.369, 3.991, 11.02], [6.762, 9.42, 12.652], [13.416, 6.053, 11.587], [4.804, 7.677, 8.956], [8.91, 8.807, 1.725], [14.261, 5.649, 1.576], [8.478, 12.728, 2.425], [12.957, 9.267, 1.187], [9.319, 5.164, 2.284], [11.882, 8.947, 9.719], [5.48, 3.27, 2.021], [11.958, 2.852, 1.117], [8.436, 7.045, 9.545], [10.011, 11.181, 13.526], [3.238, 5.959, 0.019], [7.089, 10.712, 8.667], [9.253, 1.603, 3.656], [1.902, 11.993, 0.05], [2.929, 9.131, 5.498], [7.041, 6.063, 14.18], [1.196, 1.989, 0.88], [10.194, 7.577, 12.708], [3.641, 2.319, 13.036], [5.231, 7.111, 2.996], [2.012, 0.373, 4.071], [6.946, 4.236, 4.974], [4.37, 3.891, 7.745], [7.053, 1.898, 7.88], [3.837, 10.756, 11.111], [7.222, 8.071, 5.878], [2.528, 6.013, 10.539]]}}, "run_times": ["melt and quench on a learned NEP in LAMMPS, and an anneal on PET-MAD-S 1.6, 6 runs (100 atoms): 743 to 1,254 s each on 4 vCPUs (AMD EPYC, Intel Xeon).", "r²SCAN+rVV10 relaxation in VASP, 6 runs (100 atoms): 635 to 1,038 s each on 16 vCPUs (AMD EPYC, Intel Xeon).", "r²SCAN response to a field in VASP, 2 runs (100 atoms): 3,719 to 5,805 s each on 16 vCPUs (AMD EPYC, Intel Xeon).", "a step, with no result: 326 s on 16 vCPUs (AMD EPYC).", "r²SCAN+rVV10 elastic constants in VASP, 6 runs (100 atoms): 651 to 1,235 s each on 16 vCPUs (AMD EPYC, Intel Xeon).", "HSE06 levels in VASP, 4 runs (100 atoms): 144 to 218 s each on 16 vCPUs (AMD EPYC, Intel Xeon).", "r²SCAN optical spectrum in VASP, 4 runs (100 atoms): 377 to 617 s each on 16 vCPUs (AMD EPYC, Intel Xeon).", "r²SCAN response to a field in VASP, with no result, 2 runs: 71 to 114 s each on 16 vCPUs (AMD EPYC)."]}